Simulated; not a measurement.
{"formula": "Hf3NbMn8", "space_group": "P3m1", "property": "electric field gradients and quadrupole couplings", "method": {"name": "r²SCAN", "program": "dft", "known_error": "In our tests on 74 crystals, none a known magnet or with a U, 83 quadrupole couplings lay typically 10% from the measured ones, but small ones can be far off, and in four salts with nearly degenerate d orbitals Fe's Mössbauer splittings were mostly 1.6 to 3 times too large."}, "notes": ["The gradients are for atoms at rest. Vzz is the tensor's principal value of largest size. A coupling is the size of eQVzz/h, for the isotope's tabulated quadrupole moment Q (Stone, IAEA, INDC(NDS)-0833, 2021). A site's number counts its element's sites in the structure's order.", "Spin–orbit coupling is left out, which can move the gradients at and beside Hf. In our tests it moved some heavy elements' by next to nothing, and Bi's in Bi₂Se₃ by over half.", "The remaining notes are on the crystal's structure and ground state.", "A non-collinear magnetic order, of which none was calculated, may be lower.", "r²SCAN can give a metal moments that are too large, or that the real one lacks, and can choose the wrong order.", "r²SCAN's large moments on Mn made several metals' volumes over 5% too large in our tests."], "caution": "Some of these results are doubtful; see the notes after them.", "structure": {"cell": {"a": 5.132, "c": 8.211}, "sites": [["Hf", "1a", 0, 0, 0], ["Hf", "1a", 0, 0, 0.367], ["Hf", "1b", "1/3", "2/3", 0.5059], ["Nb", "1b", "1/3", "2/3", 0.865], ["Mn", "1c", "2/3", "1/3", 0.4355], ["Mn", "1c", "2/3", "1/3", 0.9346], ["Mn", "3d", 0.4954, 0.5046, 0.1831], ["Mn", "3d", 0.8373, 0.1627, 0.6867]], "relaxed_in": "r²SCAN", "starting_structure": "a calculated one, made by putting other elements into a structure from the Materials Project or the Crystallography Open Database and relaxing it with the learned potential PET-OMat"}, "values": {"sites": {"Hf1": {"Vzz_1e21_V_per_m2": -4.14, "asymmetry": 0.02, "isotope": "177Hf", "quadrupole_coupling_size_MHz": 337, "highest_NQR_line_MHz": 72.3}, "Hf2": {"Vzz_1e21_V_per_m2": -5.49, "asymmetry": 0.29, "isotope": "177Hf", "quadrupole_coupling_size_MHz": 448, "highest_NQR_line_MHz": 95.1}, "Hf3": {"Vzz_1e21_V_per_m2": -5.16, "asymmetry": 0.66, "isotope": "177Hf", "quadrupole_coupling_size_MHz": 420, "highest_NQR_line_MHz": 85.9}, "Nb": {"Vzz_1e21_V_per_m2": -2.19, "asymmetry": 0.11, "Vzz_axis": "at 46° to its shortest bond (to Mn)", "isotope": "93Nb", "quadrupole_coupling_size_MHz": 16.9, "highest_NQR_line_MHz": 2.82}, "Mn1": {"Vzz_1e21_V_per_m2": -2.47, "asymmetry": 0.13, "isotope": "55Mn", "quadrupole_coupling_size_MHz": 19.7, "highest_NQR_line_MHz": 5.89}, "Mn2": {"Vzz_1e21_V_per_m2": -2.53, "asymmetry": 0.05, "isotope": "55Mn", "quadrupole_coupling_size_MHz": 20.2, "highest_NQR_line_MHz": 6.06}, "Mn3": {"Vzz_1e21_V_per_m2": -0.59, "asymmetry": 0.9, "isotope": "55Mn", "quadrupole_coupling_size_MHz": 4.71, "highest_NQR_line_MHz": 1.27}, "Mn4": {"Vzz_1e21_V_per_m2": -1.08, "asymmetry": 0.35, "isotope": "55Mn", "quadrupole_coupling_size_MHz": 8.64, "highest_NQR_line_MHz": 2.53}}}, "ground_state": {"method": "r²SCAN", "program": "dft", "energy_above_hull_meV_per_atom": 0, "magnetic_order": "antiferromagnetic"}, "notes_on_the_results": {"notes": ["By Löwdin's projections, Nb's d orbitals hold 4.49 electrons, and dxy + dx²−y² − (dxz + dyz)/2 − dz² is +0.01, with z along the axis of Vzz. These counts move charge from anions to cations, so they compare only between sites with like neighbours, and to about 0.03 electron. A positive imbalance makes Vzz more positive, but uneven p orbitals, which aren't counted, often outweigh it.", "At Hf1, Hf2, Hf3, Mn1, Mn2, Mn3 and Mn4, a coarser mesh of k-points may change the gradient by up to a quarter, or by 0.04 × 10²¹ V/m² where it is small.", "The gradients are those of the magnetic state, whose order, uneven filling of the orbitals or slight distortion can give a site a gradient or an asymmetry that the structure's symmetry forbids. Where it makes a site's atoms differ, the largest is given. Vzz runs from −0.59 to +0.54 at Mn3 and from −1.08 to −0.91 at Mn4. An NQR line leaves out the hyperfine field of that order, which would split it.", "Where the asymmetry is near 1, Vzz's sign and axis say little.", "The remaining notes are on the crystal's structure and ground state.", "In its magnetic order, a distortion strains the crystal by up to 1.2% and shifts atoms by up to 0.09 Å, which is averaged out in the structure that is given."]}, "run_times": {"this_property": ["r²SCAN single point with electric field gradients, 2 runs (24 atoms, spin-polarised): 3.5 min (224 k-points) and 11 min (480 k-points) on 16 vCPUs (AMD EPYC).", "r²SCAN single point (24 atoms, 224 k-points, spin-polarised): 3.5 min on 16 vCPUs (AMD EPYC).", "Together these used 4.8 vCPU-hours."]}}